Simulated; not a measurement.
{"formula": "Sc6SbP2Se3", "space_group": "C2/m", "property": "optical response and colour of a metal", "method": {"name": "r²SCAN", "program": "dft", "known_error": "In our tests on 21 metals, its reflectance near 633 nm missed the measured one by 4 percentage points in the median, but by 19 to 28 in copper, TiN and AuAl₂, and in an earlier test by 38 in VN."}, "notes": ["The spectrum is that of independent particles, without local fields or spin–orbit coupling. The free electrons' damping isn't calculated, but taken as 0.1 eV. The transitions between bands are smeared by 0.1 eV, and their lifetimes, which would smooth peaks and dips, are left out.", "A reflectance is a flat surface's at normal incidence, and the colour is that of its mirror reflection in daylight. They and ε are means over polarisations. The film is free-standing and has that mean ε, and the sunlight is AM1.5G. The sphere is far smaller than the wavelength, and a value for a range is a mean over photon energy. The dip is the lowest clear local minimum from 390 to 750 nm, and its place is only rough.", "The lowest plasmon is taken as the first energy at which ε₁ rises through zero with an ε₂ under 2, or under 5 if that zero is sharp. The strongest peak of energy loss can lie far higher. Over 8 eV ε₁ often grazes zero, so the plasmon can be many eV wide, and another zero could have counted. Its energy hasn't been tested against measurement."], "values": {"unscreened_plasma_energy_of_free_electrons_eV": 3.04, "least_unscreened_plasma_energy_over_polarisations_eV": 2.36, "polarisation_of_plasmon_and_onset": "in the direction in which the crystal conducts best", "lowest_plasmon_eV": 17.69, "interband_onset_eV": null, "reflectance_percent": {"450 nm": 32, "550 nm": 30, "633 nm": 30, "650 nm": 30}, "permittivity_at_633_nm": {"ε1": 5.1, "ε2": 7.0}, "dip_in_reflectance": {"wavelength_nm": 700, "reflectance_percent": 29}, "interband_ε2": {"0.5 eV": 41, "0.75 eV": 20, "1 eV": 11, "1.25 eV": 5.9, "1.5 eV": 6.8, "2 eV": 6.9, "3 eV": 8.2, "5 eV": 9.2}, "colour_CIELAB": {"L*": 62, "a*": 0, "b*": -3, "C*": 3}, "sunlight_absorbed_by_an_opaque_piece_percent": 59, "daylight_through_a_10_nm_film_percent": 49, "width_of_hyperbolic_range_eV": 0.0, "absorption_of_a_small_sphere_in_water_um2_per_um3": {"400 to 700 nm": 14, "700 to 1350 nm": 13}, "mean_interband_ε2_from_800_to_2500_nm": 16}, "structure": {"cell": {"a": 16.967, "b": 3.856, "c": 7.832, "beta": 103.49}, "sites": [["Sc", "4i", 0.1732, 0, 0.1129], ["Sc", "4i", 0.1744, 0, 0.5722], ["Sc", "4i", 0.4899, 0, 0.7339], ["Sb", "2a", 0, 0, 0], ["P", "4i", 0.3318, 0, 0.6619], ["Se", "2c", 0, 0, 0.5], ["Se", "4i", 0.3363, 0, 0.1657]], "relaxed_in": "r²SCAN", "starting_structure": "a calculated one from the Alexandria database"}, "ground_state": {"method": "r²SCAN", "program": "dft", "energy_above_hull_meV_per_atom": 39, "magnetic_order": "none"}, "notes_on_the_results": {"notes": ["The free electrons' plasma energy is 3.04 eV (3.7 along b, 3.0 nearly perpendicular to the bc plane and 2.4 at 5° from c). The plasmon is given for light polarised in the direction in which the crystal conducts best. That polarisation's ε₁ first rises through zero at 1.41 eV, but with an ε₂ of 5.2 that is too damped to count as a plasmon. The lowest zero that is sharp, or has little loss, is the plasmon at 17.69 eV.", "Up to 8 eV, the mean ε₂ of the transitions between bands has local peaks of 47 at 0.6 eV and 9.4 at 4.9 eV. For light polarised in the direction in which the crystal conducts best, the ε₂ of the transitions between bands is already over 1 at 0.3 eV, the lowest energy that is looked at, so no onset is given. A clear window, in which it stays under 1 just above the plasmon, is looked for only where the plasmon lies under 5 eV.", "At 633 nm, depending on the polarisation, the reflectance runs from 26 to 35%, a contrast of 9 points.", "Between 0.5 and 5 eV, a small sphere of it in water absorbs with its most prominent peak at 1.27 eV, where its cross-section for each volume is 20 μm² per μm³ and ε is −3.1 + 5.0i for the polarisation that absorbs most. By 5 eV that cross-section has risen further, to 44. The sphere's plasmon needs ε₁ near −3.5 and a small ε₂.", "From 5.60 eV to 6.54 eV, ε₁ is negative for one polarisation and positive for another, and that is the widest of several such stretches. But to count as hyperbolic it has to be larger in size than ε₂ in both, and no such range is 0.05 eV wide. Within that stretch it comes nearest at 6.31 eV, where ε is −0.65 + 5.2i along b and 0.73 + 6.0i at 36° from a."]}, "run_times": {"this_property": ["r²SCAN single point with independent-particle optics (12 atoms, 288 k-points, 144-point k-mesh for the optics, 173 bands, k·p interpolation between the k-points): 59 s on 16 vCPUs (AMD EPYC)."]}}